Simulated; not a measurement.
{"formula": "TlBiS2", "space_group": "R-3m", "property": "relaxed structure and ground state", "method": {"name": "r²SCANh", "program": "dft", "in_general": "The crystal is relaxed with density functional theory in a plane-wave PAW code, using r²SCANh, a hybrid of r²SCAN with a tenth of exact exchange, with spin. DFT starts from a learned potential's guess (PET-MAD or PET-OMat) where that lies near the starting structure, and from the starting structure too where the guess goes far. A few collinear magnetic orders are tried wherever a moment survives, and the relaxation keeps the starting symmetry unless such an order lowers it. All this is at 0 K, for perfectly ordered crystals, without zero-point energy, spin–orbit coupling, a Hubbard U or long-range dispersion forces. Here r²SCAN relaxes each crystal first and searches its magnetic orders. r²SCANh then relaxes it again on a coarser k-mesh, and its energy is corrected to the usual mesh by the change that r²SCAN shows between the two. That leaves an error of about 2 meV per atom in an insulator, and up to 20 in a metal. Where both functionals give a crystal no moments and a gap of over 0.15 eV, and r²SCAN shows that the coarser mesh displaces its structure, that is corrected in the same way.", "caveats": ["Spin–orbit coupling, which is left out, may narrow or close this gap. In our tests on 266 insulators with bismuth, pooled over methods from PBE and r²SCAN to hybrids and G₀W₀, it took 0.45 eV off the gap in the median, and up to 1.7."]}, "values": {"volume_Å3_per_atom": 27.25, "density_g_per_cm3": 7.27, "formation_energy_eV_per_atom": -0.481, "band_gap_eV": 1.11, "least_direct_gap_eV": 1.11, "magnetic_order": "none"}, "structure": {"cell": {"a": 4.114, "c": 22.304}, "sites": [["Tl", "3a", 0, 0, 0], ["Bi", "3b", 0, 0, 0.5], ["S", "6c", 0, 0, 0.2365]], "relaxed_in": "r²SCANh", "starting_structure": "a measured one from the Crystallography Open Database", "before_relaxation": {"space_group": "R-3m", "cell": {"a": 4.104, "c": 21.872}, "sites": [["Tl", "3a", 0, 0, 0], ["Bi", "3b", 0, 0, 0.5], ["S", "6c", 0, 0, 0.2376]]}}, "measured": ["Measured at 295 K: a = 4.104 Å and c = 21.872 Å (Teske and Bensch, Acta Crystallographica E, 2006; COD 2209681). The relaxed volume is 2.5% larger. In the measured cell, the relaxed fractional coordinates put every atom within 0.03 Å of its measured place."], "notes_on_the_results": {"notes": ["Relaxed TlBiS₂: space group R-3m, 4 atoms in the primitive cell, 27.25 Å³ per atom, 7.27 g/cm³", "Neighbours: Tl has 6 S at 3.21 Å [TlS₆ octahedron, angles 80 to 100°]. Bi has 6 S at 2.84 Å [BiS₆ octahedron]. S has 3 Bi at 2.84 Å and 3 Tl at 3.21 Å.", "Formation energy: −0.481 eV per atom, from hcp Tl (space group P6_3/mmc), rhombohedral Bi (space group R-3m) and orthorhombic S₈ (space group Fddd).", "Magnetism: no moments.", "r²SCAN had relaxed the crystal to 27.32 Å³ per atom.", "Band gap (r²SCANh): 1.11 eV, direct, at Γ. Spin–orbit coupling, which is left out, may narrow or close this gap. In our tests on 266 insulators with bismuth, pooled over methods from PBE and r²SCAN to hybrids and G₀W₀, it took 0.45 eV off the gap in the median, and up to 1.7. On this structure r²SCAN's gap is 0.74 eV, and direct."]}, "run_times": {"this_calculation": ["r²SCAN single point, 3 runs (4 atoms): from 3 s (392 k-points) to 4 s (100 k-points, spin-polarised) on 4 vCPUs, summing to 10 s.", "r²SCAN relaxation, 2 runs (4 atoms): 5 s (196 k-points, 4 steps) and 8 s (392 k-points, 5 steps) on 4 vCPUs (Intel Xeon).", "r²SCANh relaxation (4 atoms, 81 k-points, 4 steps): 11 s on 16 vCPUs (AMD EPYC).", "r²SCAN single point with band energies, 2 runs (4 atoms, 242 k-points): 3 s (bands at 14 k-points) and 6 s (bands at 150 k-points) on 4 vCPUs (AMD EPYC).", "r²SCANh single point (4 atoms, 196 k-points): 12 s on 16 vCPUs (Intel Xeon).", "r²SCANh single point with band energies (4 atoms, 196 k-points, bands at 1 k-point): 19 s on 16 vCPUs (Intel Xeon).", "Together these used 13 vCPU-minutes."]}}